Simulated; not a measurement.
{"formula": "Y2IrPt3Si4", "space_group": "P-4m2", "property": "optical response and colour of a metal", "method": {"name": "r²SCAN", "program": "dft", "known_error": "In our tests on 21 metals, its reflectance near 633 nm missed the measured one by 4 percentage points in the median, but by 19 to 28 in copper, TiN and AuAl₂, and in an earlier test by 38 in VN."}, "notes": ["The spectrum is that of independent particles, without local fields or spin–orbit coupling. The free electrons' damping isn't calculated, but taken as 0.1 eV. The transitions between bands are smeared by 0.1 eV, and their lifetimes, which would smooth peaks and dips, are left out.", "A reflectance is a flat surface's at normal incidence, and the colour is that of its mirror reflection in daylight. They and ε are means over polarisations. The film is free-standing and has that mean ε, and the sunlight is AM1.5G. The sphere is far smaller than the wavelength, and a value for a range is a mean over photon energy.", "The lowest plasmon is taken as the first energy at which ε₁ rises through zero with an ε₂ under 2, or under 5 if that zero is sharp. The strongest peak of energy loss can lie far higher. Over 8 eV ε₁ often grazes zero, so the plasmon can be many eV wide, and another zero could have counted. Its energy hasn't been tested against measurement."], "structure": {"cell": {"a": 4.085, "c": 10.099}, "sites": [["Y", "2g", 0, 0.5, 0.2511], ["Ir", "1a", 0, 0, 0], ["Pt", "1b", 0.5, 0.5, 0], ["Pt", "2g", 0, 0.5, 0.6279], ["Si", "1c", 0.5, 0.5, 0.5], ["Si", "1d", 0, 0, 0.5], ["Si", "2g", 0, 0.5, 0.8648]], "relaxed_in": "r²SCAN", "starting_structure": "a calculated one from the Alexandria database"}, "values": {"unscreened_plasma_energy_of_free_electrons_eV": 4.55, "least_unscreened_plasma_energy_over_polarisations_eV": 3.95, "polarisation_of_plasmon_and_onset": "across c", "lowest_plasmon_eV": 18.58, "interband_onset_eV": null, "reflectance_percent": {"450 nm": 44, "550 nm": 42, "633 nm": 47, "650 nm": 48}, "permittivity_at_633_nm": {"ε1": 1.3, "ε2": 15}, "interband_ε2": {"0.5 eV": 29, "0.75 eV": 17, "1 eV": 14, "1.25 eV": 20, "1.5 eV": 18, "2 eV": 14, "3 eV": 11, "5 eV": 8.8}, "colour_CIELAB": {"L*": 72, "a*": 5, "b*": 0, "C*": 5}, "sunlight_absorbed_by_an_opaque_piece_percent": 48, "daylight_through_a_10_nm_film_percent": 34, "width_of_hyperbolic_range_eV": 0.0, "absorption_of_a_small_sphere_in_water_um2_per_um3": {"400 to 700 nm": 16, "700 to 1350 nm": 7.5}, "mean_interband_ε2_from_800_to_2500_nm": 18}, "ground_state": {"method": "r²SCAN", "program": "dft", "energy_above_hull_meV_per_atom": 10, "magnetic_order": "none"}, "notes_on_the_results": {"notes": ["The free electrons' plasma energy is 4.55 eV (4.8 across c and 4.0 along c). The plasmon is given for light polarised across c, where the crystal conducts best. That polarisation's ε₁ first rises through zero at 1.10 eV, but with an ε₂ of 14 that is too damped to count as a plasmon. The lowest zero that is sharp, or has little loss, is the plasmon at 18.58 eV.", "Up to 8 eV, the mean ε₂ of the transitions between bands has a local peak of 20 at 1.4 eV. For light polarised across c, the ε₂ of the transitions between bands is already over 1 at 0.3 eV, the lowest energy that is looked at, so no onset is given. A clear window, in which it stays under 1 just above the plasmon, is looked for only where the plasmon lies under 5 eV.", "At 633 nm, by axis, ε is 4.3 + 13i across c and −4.8 + 18i along c. Depending on the polarisation, it reflects 42% across c and 58% along c, a contrast of 15 points by the unrounded values.", "The absorption of a small sphere of it in water has no strong, clear peak between 0.5 and 5 eV, but rises to 49 μm² per μm³ by 5 eV. The sphere's plasmon needs ε₁ near −3.5 and a small ε₂.", "From 5.45 eV to 6.84 eV, ε₁ is negative for one polarisation and positive for another, and that is the widest of several such stretches. But to count as hyperbolic it has to be larger in size than ε₂ in both, and no such range is 0.05 eV wide. Within that stretch it comes nearest at 5.76 eV, where ε is 1.1 + 7.1i across c and −1.0 + 7.9i along c."]}, "run_times": {"this_property": ["r²SCAN single point with independent-particle optics (10 atoms, 384 k-points, 192-point k-mesh for the optics, 137 bands, k·p interpolation between the k-points): 70 s on 4 vCPUs (AMD EPYC)."]}}